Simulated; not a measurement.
{"formula": "Ba3In2P4", "space_group": "C2/c", "property": "Seebeck coefficient against doping and temperature", "of": {"carriers": "holes"}, "method": {"name": "Boltzmann equation at a constant relaxation time, on r²SCAN's bands with spin–orbit coupling and without rVV10", "program": "The DFT code and BoltzTraP2 26.3.1"}, "notes": ["BoltzTraP2 interpolated the bands from 332 k-points that symmetry leaves distinct, and misses further points near the edges by about 3 meV.", "Each mass is that of one parabolic band with as many holes and the same conductivity or Seebeck coefficient.", "The values without an axis are for grains of all orientations side by side. In so low a symmetry the axes are the conductivity's principal ones, which are found anew at each doping and temperature.", "While one sign of carrier conducts, the coefficient depends on how the relaxation time changes with energy, and not on its length. The second set of values has scattering in proportion to the density of states, which in doped crystals missed measurements by more, nearly always falling short, and sometimes had the wrong sign.", "The highest power factor is sought among the dopings of 10¹⁷ to 10²¹ per cm³ that give the coefficient the carriers' own sign, and leave the Fermi level within 0.5 eV of the gap.", "Doping only moves the Fermi level in the static crystal's bands, which is crude at 10²¹ per cm³. Phonon drag and polarons are left out, and whether the crystal can be so doped or so heated isn't calculated.", "The remaining notes are on the crystal's structure and ground state.", "The gap in r²SCAN+rVV10 is typically 20 to 30% too narrow, by our tests."], "caution": "Some of these results are doubtful; see the notes after them.", "values": {"net_doping_per_cm3": [1e+18, 1e+19, 1e+20, 1e+21], "seebeck_coefficient_microvolt_per_K": {"300 K": [442, 250, 99, 37], "600 K": [554, 358, 181, 76], "900 K": [630, 434, 247, 109]}, "seebeck_coefficient_with_scattering_by_density_of_states_microvolt_per_K": {"300 K": [376, 186, 42, -7], "600 K": [473, 277, 98, -8], "900 K": [538, 341, 152, 10]}, "seebeck_coefficient_by_axis_microvolt_per_K": {"best conducting": {"300 K": [438, 246, 93, 30], "600 K": [545, 349, 171, 58], "900 K": [616, 418, 231, 87]}, "second": {"300 K": [451, 260, 110, 36], "600 K": [568, 372, 194, 81], "900 K": [645, 448, 260, 119]}, "third": {"300 K": [453, 261, 107, 62], "600 K": [574, 378, 203, 117], "900 K": [666, 470, 285, 150]}}, "conductivity_over_relaxation_time_1e18_per_ohm_m_s": {"300 K": [0.048, 0.47, 3.8, 18], "600 K": [0.036, 0.35, 3.1, 17], "900 K": [0.026, 0.26, 2.4, 15]}, "conductivity_over_relaxation_time_by_axis_1e18_per_ohm_m_s": {"best conducting": {"300 K": [0.097, 0.94, 7.4, 32], "600 K": [0.069, 0.68, 5.8, 28], "900 K": [0.048, 0.48, 4.3, 24]}, "second": {"300 K": [0.028, 0.28, 2.5, 14], "600 K": [0.023, 0.23, 2.1, 13], "900 K": [0.018, 0.18, 1.7, 12]}, "third": {"300 K": [0.018, 0.18, 1.6, 9.6], "600 K": [0.015, 0.15, 1.4, 10], "900 K": [0.013, 0.13, 1.2, 10]}}, "undoped_seebeck_coefficient_microvolt_per_K": {"900 K": 52}, "undoped_seebeck_coefficient_with_scattering_by_density_of_states_microvolt_per_K": {"900 K": 595}, "undoped_seebeck_coefficient_by_axis_microvolt_per_K": {"best conducting": {"900 K": 414}, "second": {"900 K": -422}, "third": {"900 K": -75}}, "undoped_conductivity_over_relaxation_time_1e18_per_ohm_m_s": {"900 K": 0.00076}, "undoped_conductivity_over_relaxation_time_by_axis_1e18_per_ohm_m_s": {"best conducting": {"900 K": 0.001}, "second": {"900 K": 0.00064}, "third": {"900 K": 0.0006}}, "undoped_carriers_of_each_sign_per_cm3": {"900 K": 1.6e+16}, "fermi_level_below_the_valence_band_top_eV": {"300 K": [-0.07, 0.0, 0.09, 0.29], "600 K": [-0.21, -0.08, 0.06, 0.27], "900 K": [-0.38, -0.2, -0.01, 0.24]}, "conductivity_mass_in_electron_masses": {"300 K": [0.59, 0.61, 0.74, 1.5], "600 K": [0.79, 0.8, 0.91, 1.6], "900 K": [1.1, 1.1, 1.2, 1.8]}, "seebeck_mass_in_electron_masses": {"300 K": [0.67, 0.68, 0.76, 1.2], "600 K": [0.8, 0.81, 0.87, 1.3], "900 K": [0.97, 0.97, 1.0, 1.3]}, "highest_power_factor_over_relaxation_time_1e10_W_per_m_K2_s": {"300 K": 3.9, "600 K": 11, "900 K": 19}, "doping_at_that_power_factor_per_cm3": {"300 K": 5e+19, "600 K": 2e+20, "900 K": 5e+20}, "seebeck_coefficient_at_that_power_factor_microvolt_per_K": {"300 K": 136, "600 K": 130, "900 K": 138}, "gap_of_these_bands_eV": 1.51}, "structure": {"cell": {"a": 14.012, "b": 10.871, "c": 7.07, "beta": 90.14}, "sites": [["Ba", "4e", 0, 0.0989, 0.25], ["Ba", "8f", 0.1225, 0.3705, 0.5438], ["In", "8f", 0.2037, 0.1224, 0.9158], ["P", "8f", 0.1162, 0.3253, 0.027], ["P", "8f", 0.1581, 0.0854, 0.568]], "relaxed_in": "r²SCAN+rVV10", "starting_structure": "a calculated one from the Materials Project"}, "ground_state": {"method": "r²SCAN+rVV10", "program": "dft", "energy_above_hull_meV_per_atom": 0, "magnetic_order": "none"}, "notes_on_the_results": {"notes": ["The bands have a gap of 1.51 eV, against a gap of 1.51 eV without spin–orbit coupling.", "Within 0.3 eV of their top, the valence bands have maxima at Γ (one valley) and at Γ (one valley, 0.26 eV lower).", "The undoped values hang on the gap, and the coefficient above all on the assumption that electrons and holes have the same relaxation time. At 900 K they hold only for a perfect crystal, since a real one's defects can outnumber so few carriers. At 300 and 600 K the gap is too wide for the sums to give them.", "The remaining notes are on the crystal's structure and ground state.", "Learned potentials relaxed some other structures of this formula and put them higher, and DFT didn't calculate them, so one may still be lower."], "on_the_method": {"known_error": "In our only tests with gaps over 1 eV in r²SCAN, on three oxides and TiCoSb, whose gaps reach 2.2 eV, it fell short of all 14 measured coefficients, typically by a third."}}, "run_times": {"this_property": ["r²SCAN single point (18 atoms, 24 k-points): 9 s on 4 vCPUs (AMD EPYC).", "r²SCAN single point (18 atoms, 90 k-points): 9 s on 16 vCPUs (AMD EPYC).", "r²SCAN single point with band energies, 3 runs (18 atoms, 24 k-points): from 9 s (bands at 15 k-points) to 17 s (bands at 58 k-points) on 16 vCPUs (AMD EPYC), summing to 36 s.", "r²SCAN+SOC single point with band energies, 3 runs (18 atoms, 24 k-points): from 52 s (bands at 30 k-points) to 3.1 min (bands at 190 k-points) on 16 vCPUs (AMD EPYC), summing to 6.5 min.", "BoltzTraP2, band interpolation and Boltzmann transport (18 atoms, 19 bands, 332 irreducible k-points): 4 s on 4 vCPUs (Intel Xeon).", "BoltzTraP2, band interpolation and search for valleys (18 atoms, 19 bands, 332 irreducible k-points): 3 s on 4 vCPUs (Intel Xeon).", "Together these used 1.9 vCPU-hours."]}}